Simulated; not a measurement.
{"formula": "ScMoO4Br", "space_group": "C2/m", "property": "band gap", "method": {"name": "HSE06, without phonons or spin–orbit coupling, but for the values that name the coupling", "program": "dft", "known_error": "In our tests on 25 oxides of early transition metals to which it gave 2 to 4 eV, HSE06 missed the measured gap, mostly an edge of absorption, by 0.4 eV on average, and was usually too wide."}, "notes": ["Coordinates of k are in the reciprocal axes of the conventional cell."], "values": {"band_gap_eV": 3.46, "gap_type": "indirect", "valence_top_at": "zone-boundary point k = (1, 0, −0.5)", "conduction_bottom_at": "Γ", "least_direct_gap_eV": 3.66, "least_direct_gap_at": "Γ", "band_gap_with_spin_orbit_eV": 3.44}, "structure": {"cell": {"a": 9.491, "b": 6.973, "c": 9.648, "beta": 119.94}, "sites": [["Sc", "4i", 0.1843, 0, 0.2259], ["Mo", "4i", 0.3707, 0, 0.6705], ["O", "4i", 0.232, 0, 0.4628], ["O", "4i", 0.4294, 0, 0.2992], ["O", "8j", 0.1629, 0.2946, 0.244], ["Br", "4i", 0.1425, 0, 0.9289]], "relaxed_in": "r²SCAN", "starting_structure": "a calculated one from the Alexandria database"}, "ground_state": {"method": "r²SCAN", "program": "dft", "energy_above_hull_meV_per_atom": 3, "band_gap_eV": 2.64, "magnetic_order": "none"}, "notes_on_the_results": {"notes": ["The gap with spin–orbit coupling is HSE06's, less the 0.02 eV that the coupling takes from the gap in r²SCAN on this structure."]}, "run_times": {"this_property": ["HSE06 single point with band energies (14 atoms, 45 k-points, bands at 6 k-points): 25 s on 16 vCPUs (Intel Xeon).", "r²SCAN+SOC single point with band energies (14 atoms, 45 k-points, with a search for the band edges over many further k-points): 12 s on 16 vCPUs (AMD EPYC).", "Together these used 9.9 vCPU-minutes.", "Of these, the runs added for a study of the band edges with spin–orbit coupling (methods run: r²SCAN+SOC) used 3.2 vCPU-minutes.", "A calculation may also rest on runs that weren't added for it."]}}